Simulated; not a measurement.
{"formula": "CoFe2Se4", "space_group": "C2/m", "property": "orbital make-up of the electronic states", "method": {"name": "r²SCAN, with Löwdin's projections of the states", "program": "our DFT code", "known_error": "In our tests on 61 crystals, our DFT code and VASP agreed within 0.05 eV on a centre and 1 point on a share nine times in ten, but another choice of orbitals often changes a share by 10 to 60% of itself, and typically moves a centre by 0.1 eV, or by 0.3 for an early metal's d and 0.7 for a metal's p."}, "notes": ["Our DFT code projects the states on free atoms' orbitals, made orthogonal by Löwdin's method, and our own script averages over energy, so counts and shares are approximate.", "A shell's centre is the mean energy of the middle 80% of its filled states, over all its element's atoms, and its marks are the means around their 10% and 90% points. Its count includes its share of the bonds, so a formally empty shell has one too.", "Energies are from the Fermi level, and states are counted down to −12 eV, or −17 for Se 4p. A shell may have gaps between its marks, so its centre is a mean and needn't be a level. Weight in a distant band can pull a mark far out, and the centre too.", "Densities of states are of both spins, and are converged to about 5%, except beside narrow peaks and in dips. Those at the Fermi level are averaged over about 0.1 eV, so beside a steep edge they take in its tail.", "The rest of the states lies in shells that aren't named, such as most elements' outer s, or in no orbital, as between the atoms. Most metals' empty p shells aren't projected on, so their neighbours' counts and shares take in part of that weight.", "These states are calculated without spin–orbit coupling, which would split Se 4p.", "The remaining notes are on the crystal's structure and ground state.", "Without a U, r²SCAN can turn an insulating sulfide or selenide with moments into a metal, as r²SCAN did GaV₄S₈ in our tests, though most such metals had no gap in HSE06 either.", "r²SCAN can give a metal moments that are too large, or that the real one lacks, and can choose the wrong order."], "caution": "The crystal's structure or ground state is in some doubt; see the notes after the results.", "structure": {"cell": {"a": 14.814, "b": 3.374, "c": 7.091, "beta": 128.98}, "sites": [["Co", "2a", 0, 0, 0], ["Fe", "4i", 0.2282, 0, 0.3086], ["Se", "4i", 0.1222, 0, 0.4728], ["Se", "4i", 0.3797, 0, 0.0139]], "relaxed_in": "r²SCAN", "starting_structure": "a calculated one from the Materials Project"}, "values": {"filled_shells": {"Co 3d": {"electrons_per_atom": 7.7, "centre_eV": -2.0, "lower_mark_eV": -4.2, "upper_mark_eV": -0.6}, "Fe 3d": {"electrons_per_atom": 6.5, "centre_eV": -3.45, "lower_mark_eV": -5.3, "upper_mark_eV": -1.0}, "Se 4p": {"electrons_per_atom": 4.5, "centre_eV": -3.65, "lower_mark_eV": -5.9, "upper_mark_eV": -1.2}}, "states_at_the_fermi_level_per_eV_per_atom": 0.33, "mean_states_per_eV_per_atom_in_ranges_from_the_fermi_level": {"−1.5 to 0 eV": 0.73, "−0.3 to 0 eV": 0.36, "0 to 0.3 eV": 0.37, "0 to 1.5 eV": 0.81}, "shares_at_the_fermi_level_percent": {"Fe 3d": 36, "Se 4p": 35, "Co 3d": 25, "the rest": 4}, "states_at_the_fermi_level_per_eV_per_atom_of_its_element": {"Co 3d": 0.59, "Fe 3d": 0.42, "Se 4p": 0.21}}, "ground_state": {"method": "r²SCAN", "program": "our DFT code", "energy_above_hull_meV_per_atom": 99, "magnetic_order": "antiferromagnetic", "kind_of_order_is_decided_in_this_method": false}, "notes_on_the_results": {"notes": ["Within 1.5 eV of the Fermi level the density of states, per eV and atom and averaged over about 0.1 eV, is highest (1.42) at +1.20 eV. It stays above half of that from +0.43 to +1.43 eV. Within 1.5 eV of the Fermi level it is lowest (0.32) at +0.05 eV.", "The remaining notes are on the crystal's structure and ground state.", "The crystal's relaxation moved far from the starting structure.", "Another structure of this formula, one from the Materials Project in space group Cm, lies 8 meV per atom below the crystal.", "The magnetic order is undecided, since the lowest states are too close to rank with confidence.", "In its magnetic order, a distortion strains the crystal by up to 0.3% and shifts atoms by up to 0.03 Å, which is averaged out in the structure that is given."]}, "run_times": {"this_property": ["Our DFT code, r²SCAN single point with density of states (14 atoms, 252 k-points, 1,320-point k-mesh for the density of states, spin-polarised): 3.2 min on 16 vCPUs (AMD EPYC)."]}}